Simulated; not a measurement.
{"formula": "ScZr3Sn", "space_group": "P-1", "property": "plasma frequency and Fermi velocity", "method": {"name": "r²SCAN", "program": "The DFT code and BoltzTraP2 26.3.1", "known_error": "In our tests on 28 metals, its plasma frequencies missed the measured ones by 13% in the median and were mostly too high, most of all in the magnets Fe and FeSn, at 1.7 and 2.6 times the measured."}, "notes": ["BoltzTraP2 interpolated the bands from 11254 irreducible k-points. The sums over the Fermi surface are at 300 K, without spin–orbit coupling. The plasma frequency is Drude's, unscreened. All electrons are taken to have one mean free path λ, which isn't calculated. Correlations that make electrons heavier are left out."], "values": {"plasma_frequency_eV": 1.91, "rms_fermi_velocity_1e5_m_per_s": 2.14, "resistivity_times_mean_free_path_1e-16_ohm_m2": 31.0, "lowest_plasma_frequency_eV": 1.65, "highest_plasma_frequency_eV": 2.07, "resistivity_times_mean_free_path_along_best_axis_1e-16_ohm_m2": 27.0, "resistivity_times_mean_free_path_along_worst_axis_1e-16_ohm_m2": 39.6}, "structure": {"cell": {"a": 5.655, "b": 5.94, "c": 8.343, "alpha": 92.43, "beta": 109.3, "gamma": 117.07}, "sites": [["Sc", "2i", 0.0105, 0.2464, 0.448], ["Zr", "2i", 0.2124, 0.7389, 0.9558], ["Zr", "2i", 0.3691, 0.7656, 0.3459], ["Zr", "2i", 0.3951, 0.2828, 0.2454], ["Sn", "2i", 0.1907, 0.2164, 0.8418]], "relaxed_in": "r²SCAN", "starting_structure": "a calculated one from the Alexandria database"}, "ground_state": {"method": "r²SCAN", "program": "dft", "energy_above_hull_meV_per_atom": 104, "magnetic_order": "none"}, "notes_on_the_results": {"notes": ["The plasma frequency is 2.07 eV at 13° from [01−1], 1.98 at 11° from [111] and 1.65 at 4° from a, with a root mean square of 1.91. On their own k-mesh, these sums have 0.70 states per eV and atom at the Fermi level.", "The resistivity times λ is 27.0 × 10⁻¹⁶ Ω m² at 18° from [01−1], 28.9 at 7° from [111] and 39.6 at 7° from a, with a harmonic mean of 31.0."]}, "run_times": {"this_property": ["r²SCAN single point with band energies, 17 runs (10 atoms, 224 k-points): from 18 s (bands at 320 k-points) to 2.0 min (bands at 1,607 k-points) on 16 vCPUs, summing to 13 min.", "BoltzTraP2, band interpolation and Boltzmann transport, 3 runs (10 atoms, 8 bands): from 3 s (162 irreducible k-points) to 7 s (1,284 irreducible k-points) on 4 vCPUs (AMD EPYC), summing to 14 s.", "BoltzTraP2, band interpolation and Boltzmann transport, 2 runs (10 atoms, 8 bands): 49 s (4,050 irreducible k-points) and 5.5 min (11,254 irreducible k-points) on 32 vCPUs.", "Together these used 6.7 vCPU-hours."]}}